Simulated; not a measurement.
{"formula": "LaRh2IrB", "space_group": "P4/mmm", "property": "Mössbauer parameters", "of": {"nucleus": "193Ir"}, "method": {"name": "r²SCAN", "program": "dft", "known_error": "These runs use the DFT code's usual PAW data, as the ground state did."}, "notes": ["The hyperfine field rests on the calculated magnetic order, leaves out its orbital and dipolar parts, which can be as large, and isn't given as a value. It has hardly been tested at this nucleus, and may be several times off.", "Spin–orbit coupling is left out, which can move the gradients at and beside Ir. In our tests it moved some heavy elements' by next to nothing, and Bi's in Bi₂Se₃ by over half.", "The gradients are those of the magnetic state, whose order, uneven filling of the orbitals or slight distortion can give a site a gradient or an asymmetry that the structure's symmetry forbids."], "caution": "The crystal's structure or ground state is in some doubt; see the notes after the results.", "values": {"sites": {"Ir": {"isomer_shift_mm_per_s": 0.1, "quadrupole_splitting_mm_per_s": -3.7, "Vzz_1e21_V_per_m2": -24.0, "asymmetry": 0, "Vzz_axis": "along c (towards a neighbouring B)", "contact_hyperfine_field_T": null}}}, "structure": {"cell": {"a": 4.299, "c": 4.214}, "sites": [["La", "1a", 0, 0, 0], ["Rh", "2e", 0, 0.5, 0.5], ["Ir", "1c", 0.5, 0.5, 0], ["B", "1d", 0.5, 0.5, 0.5]], "relaxed_in": "r²SCAN", "starting_structure": "a calculated one from the Alexandria database"}, "ground_state": {"method": "r²SCAN", "program": "dft", "energy_above_hull_meV_per_atom": 44, "magnetic_order": "ferromagnetic", "kind_of_order_is_decided_in_this_method": false}, "notes_on_the_results": {"notes": ["The parameters are for atoms at rest. Velocities are for the γ ray of 73 keV. The splitting has the sign of eQVzz, for the ground level's tabulated quadrupole moment Q of +751 mb (Stone, IAEA, INDC(NDS)-0833, 2021).", "At Ir the calculation gives a contact hyperfine field of −8.2 T, counted as positive along the crystal's net spin moment.", "By Löwdin's projections in the DFT code, Ir's d orbitals hold 7.96 electrons, and dxy + dx²−y² − (dxz + dyz)/2 − dz² is +0.41, with z along the axis of Vzz. These counts move charge from anions to cations, so they compare only between sites with like neighbours, and to about 0.03 electron. A positive imbalance makes Vzz more positive, but uneven p orbitals, which aren't counted, often outweigh it.", "The isomer shift is against Ir metal, from the density at the nucleus by a straight line that is fitted to the measured shifts of 7 sites. So few sites make the known error itself unsure, and five of them are complex ions, which we calculated in salts of our own choice.", "The remaining notes are on the crystal's structure and ground state.", "The magnetic order is undecided, since the lowest states are too close to rank with confidence. DFT often gives a metal weak moments that the real one lacks, so this one's may not be real.", "We don't give the band gap with spin–orbit coupling, which is in doubt."]}, "run_times": {"this_property": ["r²SCAN single point with electric field gradients (5 atoms, 5,096 k-points, spin-polarised): 4.3 min on 4 vCPUs (Intel Xeon).", "r²SCAN single point with electric field gradients on a coarser k-mesh as a check (5 atoms, 2,420 k-points, spin-polarised): 2.0 min on 4 vCPUs (Intel Xeon).", "r²SCAN single point (5 atoms, 1,024 k-points, spin-polarised): 46 s on 4 vCPUs (AMD EPYC).", "Together these used 28 vCPU-minutes."]}}